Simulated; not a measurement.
{"formula": "NaLiSnBr4", "space_group": "Imma", "property": "band gap", "method": {"name": "HSE06, without phonons or spin–orbit coupling, but for the values that name the coupling", "program": "dft", "known_error": "In our tests on 31 oxides and halides of Zn, Cd, Ga, In, Ge, Sn or Sb, HSE06's gap was nearly always narrower than the measured one, by 0.55 eV on average."}, "notes": ["The change that spin–orbit coupling makes to the gap is from HSE06 made self-consistent with it.", "Coordinates of k are in the reciprocal axes of the conventional cell."], "values": {"band_gap_eV": 3.34, "gap_type": "indirect", "valence_top_at": "zone-boundary point k = (0, 0, 1)", "conduction_bottom_at": "zone-boundary point k = (0.5, 0, 0.5)", "least_direct_gap_eV": 3.59, "least_direct_gap_at": "zone-boundary point k = (0.5, 0, 0.5)", "band_gap_with_spin_orbit_eV": 3.28, "least_direct_gap_with_spin_orbit_eV": 3.51}, "structure": {"cell": {"a": 8.241, "b": 8.453, "c": 11.825}, "sites": [["Na", "4c", 0.25, 0.25, 0.25], ["Li", "4e", 0, 0.25, 0.6406], ["Sn", "4a", 0, 0, 0], ["Br", "8h", 0, 0.0056, 0.2496], ["Br", "8i", 0.2428, 0.25, 0.4998]], "relaxed_in": "r²SCAN+rVV10", "starting_structure": "a calculated one from the Alexandria database"}, "ground_state": {"method": "r²SCAN+rVV10", "program": "dft", "energy_above_hull_meV_per_atom": 37, "band_gap_eV": 2.86, "band_gap_with_spin_orbit_eV": 2.81, "magnetic_order": "none"}, "run_times": {"this_property": ["HSE06 single point with band energies (14 atoms, 3×3×3 k-mesh, bands at 7 k-points): 29 s on 16 vCPUs (Intel Xeon).", "HSE06 single point (14 atoms, 2×2×2 k-mesh): 12 s on 16 vCPUs (Intel Xeon).", "HSE06+SOC single point (14 atoms, 2×2×2 k-mesh): 51 s on 16 vCPUs (Intel Xeon).", "Together these used 25 vCPU-minutes."]}}